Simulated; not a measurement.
{"formula": "PtICl3", "space_group": "C2/m", "property": "refractive index and optical absorption", "method": {"name": "r²SCAN+rVV10 by independent particles, moved to HSE06's gap, without excitons, local fields, phonons or spin–orbit coupling", "program": "dft", "known_error": "In our tests on 54 crystals with direct gaps over 1.2 eV, it missed the refractive index measured below the gap by 3% on average, while Abbe numbers were about a quarter too high, and absorption near the edge was often only half the measured."}, "notes": ["The onsets share the error of HSE06's gap. We have no test on such crystals, and in our tests on nine compounds of Pd, Pt or Ir without moments, none an oxide, fluoride or chloride, HSE06 missed the measured gap by 0.3 eV on average, either way.", "Coordinates of k are in the reciprocal axes of the conventional cell."], "caution": "Some of these results are doubtful; see the notes after them.", "structure": {"cell": {"a": 11.421, "b": 7.482, "c": 7.824, "beta": 131.66}, "sites": [["Pt", "4g", 0, 0.2411, 0], ["I", "4i", 0.2934, 0, 0.8023], ["Cl", "4i", 0.1887, 0, 0.1847], ["Cl", "8j", -0.0012, 0.2465, 0.7011]], "relaxed_in": "r²SCAN+rVV10", "starting_structure": "a guess, made by putting other elements into another crystal's structure, and relaxing or resizing it with learned potentials"}, "values": {"refractive_index_at_long_wavelengths": 2.74, "electronic_permittivity": 7.52, "refractive_index_at_589_nm": 3.61, "refractive_index_at_589_nm_by_polarisation": {"at 7° from c": 2.94, "nearly perpendicular to the bc plane": 3.85, "along b": 3.97}, "birefringence_at_long_wavelengths": 0.376, "birefringence_at_589_nm": 1.022, "abbe_number": null, "onset_of_direct_absorption_at_1_per_μm_eV": 1.73, "onset_above_band_gap_eV": 0.46, "onset_of_direct_absorption_at_10_per_μm_eV": 2.14, "direct_absorption_at_589_nm_per_μm": 6.9, "efficiency_of_an_ideal_solar_cell_0.5_μm_thick_by_direct_absorption_percent": 21.6}, "ground_state": {"method": "r²SCAN+rVV10", "program": "dft", "energy_above_hull_meV_per_atom": 0, "magnetic_order": "none"}, "notes_on_the_results": {"notes": ["Every transition is moved up by 0.73 eV, which makes the least direct gap 1.37 eV, as in HSE06. The band gap in HSE06 is 1.27 eV, and without phonons nothing is absorbed between the two.", "The transition across r²SCAN+rVV10's least direct gap, at the zone-boundary point k = (0.5, 0.5, 0), is weak: its Kane energy 2|p|²/m is 0.04 eV, as a mean over polarisations. The first transition at that point whose mean Kane energy is 1 eV or more lies 1.84 eV higher.", "Direct absorption that is under 1 per μm, but can still matter in a thick piece, begins at the least direct gap of 1.37 eV.", "Some polarisation reaches 1 per μm at 1.63 eV, and at 1.82 eV all of them do, a spread of 0.19 eV. The first polarisation lies at 17° from c and the last along b, 90° apart.", "Up to 8 eV, the mean ε₂, smoothed by 0.1 eV, has peaks of 8.1 at 2.7 eV, 9.7 at 3.6 eV and 6.4 at 4.6 eV.", "Light of 589 nm lies above the direct gap, so the index there is the real part of a complex one, which we haven't tested and which can change fast with the wavelength. The mean index rises by 0.1853 from 656 to 486 nm, for an Abbe number of 14.2, which doesn't count, since the crystal absorbs at or near those wavelengths.", "Sunlight (AM1.5G) offers 36.9 mA/cm² above the band gap of 1.27 eV, of which a film 500 nm thick on a mirror, with no reflection at its front, absorbs 24.5 by direct transitions. With only the radiative loss of a perfect absorber with that gap, a film's efficiency would be 21.6%. That is as uncertain as the absorption near the edge.", "The shift exceeds the gap that it corrects, so the strength of the absorption near the edge is uncertain. Local fields would lower the index and the absorption most for light polarised perpendicular to its chains. If p, d or f levels of Pt and I form a band edge, spin–orbit coupling mixes them, which can brighten a weak or forbidden transition, though not one that parity forbids, and can shrink the spread between polarisations.", "Spin–orbit coupling, which is left out, widens the band gap by 0.09 eV, but hardly changes the least direct one.", "The remaining notes are on the crystal's structure and ground state.", "In our tests on compounds of Rh, Ir, Pd, Pt or Au with oxygen or a halogen, so narrow a gap in r²SCAN+rVV10 was typically 45 to 65% narrower than HSE06's, which may itself be too wide."]}, "run_times": {"this_property": ["HSE06 single point with band energies (10 atoms, 4×4×4 k-mesh, bands at 1 k-point): 15 s on 16 vCPUs (AMD EPYC).", "r²SCAN+rVV10 single point with independent-particle optics (10 atoms, 5×5×5 k-mesh, 112 bands, k·p interpolation between the k-points): 75 s on 4 vCPUs (Intel Xeon).", "r²SCAN+rVV10 single point with independent-particle optics (10 atoms, 5×5×5 k-mesh, 1 k-point for the optics, 26 empty bands): 53 s on 4 vCPUs (Intel Xeon).", "Together these used 13 vCPU-minutes."]}}